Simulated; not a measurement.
{"formula": "Ca3ErTi4O12", "space_group": "Pm", "property": "band gap", "method": {"name": "HSE06, without phonons or spin–orbit coupling", "program": "our DFT code", "known_error": "In our tests HSE06 and r²SCAN disagreed on which magnets are half-metals, as on Co₂MnSi and Co₂FeSi, and we have no test of one spin's gap against measurement."}, "notes": ["HSE06 exaggerates a metal's splitting of the spins, and can make a half-metal of one that really has no such gap, or no moments.", "The calculation keeps the crystal's symmetry, so it could miss a gap that needs orbitals or charges to order, or atoms to pair.", "The remaining notes are on the crystal's structure and ground state.", "Er is calculated as trivalent, with its 4f electrons held in the core, so their moment and levels are left out. Its PAW file is pslibrary's, regenerated with an added f projector that was set by agreement with VASP.", "r²SCAN+U can choose the wrong magnetic order, or give one to a crystal that really has none."], "caution": "The crystal's structure or ground state is in some doubt; see the notes after the results.", "structure": {"cell": {"a": 5.339, "b": 7.631, "c": 5.49, "beta": 90.19}, "sites": [["Ca", "1a", 0, 0, 0], ["Ca", "1a", 0.4794, 0, 0.4946], ["Ca", "1b", 0.5026, 0.5, 0.5955], ["Er", "1b", 0.978, 0.5, 0.1091], ["Ti", "2c", 0.4883, 0.249, 0.0441], ["Ti", "2c", 0.9938, 0.2489, 0.5493], ["O", "1a", 0.5705, 0, 0.0678], ["O", "1a", 0.9068, 0, 0.5701], ["O", "1b", 0.0765, 0.5, 0.5143], ["O", "1b", 0.3878, 0.5, 0.0206], ["O", "2c", 0.1929, 0.2122, 0.2488], ["O", "2c", 0.2916, 0.207, 0.7482], ["O", "2c", 0.7029, 0.3013, 0.3315], ["O", "2c", 0.7954, 0.3031, 0.8467]], "relaxed_in": "r²SCAN+U (U = 1.4 eV on Ti)", "starting_structure": "a guess, made by putting other elements into another crystal's structure, and relaxing or resizing it with learned potentials"}, "values": {"band_gap_eV": 0.0, "gap_of_one_spin_eV": 4.58, "sizes_of_the_largest_moments_within_atomic_spheres_μB": {"Ti": 0.19}}, "ground_state": {"method": "r²SCAN+U", "program": "our DFT code", "energy_above_hull_meV_per_atom": 0, "band_gap_eV": 0.0, "magnetic_order_without_4f_moments": "ferromagnetic"}, "notes_on_the_results": {"notes": ["It is a half-metal in HSE06: the minority spin has a gap of 4.58 eV, with the Fermi level about 4.4 eV above the gap's lower edge.", "In r²SCAN+U it is a half-metal too.", "The remaining notes are on the crystal's structure and ground state.", "The ground state's Fermi level lies about 0.6 eV above a gap of about 2.9 eV, with 1 electron between them for every 20 atoms.", "The crystal comes out as a metal with its U, which suits insulators: a U favours moments, and an order of charges or orbitals that would open a gap can be missed."]}, "run_times": {"this_property": ["Our DFT code, HSE06 single point with band energies, 2 runs (20 atoms, 64 k-points, bands at 1 k-point, spin-polarised): 10 to 25 min each on 16 vCPUs (Intel Xeon).", "Our DFT code, PBEsol+U single point, 2 runs (20 atoms, 12 k-points, spin-polarised): 44 to 62 s each on 4 vCPUs (Intel Xeon).", "Our DFT code, PBEsol+U search for the lowest filling of the orbitals (20 atoms, 12 k-points, spin-polarised, light settings): 3.6 min on 4 vCPUs (Intel Xeon).", "Together these used 9.7 vCPU-hours."]}}